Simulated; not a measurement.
{"formula": "Sc2ZrCo", "space_group": "Imm2", "property": "plasma frequency and Fermi velocity", "method": {"name": "r²SCAN", "program": "The DFT code and BoltzTraP2 26.3.1", "known_error": "In our tests on 28 metals, its plasma frequencies missed the measured ones by 13% in the median and were mostly too high, most of all in the magnets Fe and FeSn, at 1.7 and 2.6 times the measured."}, "notes": ["BoltzTraP2 interpolated the bands from 572 irreducible k-points. The sums over the Fermi surface are at 300 K, without spin–orbit coupling. The plasma frequency is Drude's, unscreened. All electrons are taken to have one mean free path λ, which isn't calculated. Correlations that make electrons heavier are left out.", "These are the figures of the magnetic order that is given, and can change much with that order.", "The remaining notes are on the crystal's structure and ground state.", "r²SCAN puts the magnetic metals Cr, Fe and Co too low in energy beside many of their compounds, so one that has been made can seem unstable, most of all where that element is among its competing phases.", "r²SCAN can give a metal moments that are too large, or that the real one lacks, and can choose the wrong order."], "structure": {"cell": {"a": 3.311, "b": 4.83, "c": 9.919}, "sites": [["Sc", "2a", 0, 0, 0], ["Sc", "2b", 0, 0.5, 0.206], ["Zr", "2a", 0, 0, 0.4115], ["Co", "2b", 0, 0.5, 0.7089]], "relaxed_in": "r²SCAN", "starting_structure": "a calculated one from the Alexandria database"}, "values": {"plasma_frequency_eV": 3.07, "rms_fermi_velocity_1e5_m_per_s": 3.08, "resistivity_times_mean_free_path_1e-16_ohm_m2": 17.4, "lowest_plasma_frequency_eV": 2.19, "highest_plasma_frequency_eV": 3.71, "resistivity_times_mean_free_path_along_best_axis_1e-16_ohm_m2": 13.0, "resistivity_times_mean_free_path_along_worst_axis_1e-16_ohm_m2": 33.4}, "ground_state": {"method": "r²SCAN", "program": "dft", "energy_above_hull_meV_per_atom": 62, "magnetic_order": "antiferromagnetic"}, "notes_on_the_results": {"notes": ["The plasma frequency is 3.71 eV along a, 3.11 along b and 2.19 along c, with a root mean square of 3.07. On their own k-mesh, these sums have 0.75 states per eV and atom at the Fermi level.", "The resistivity times λ is 13.0 × 10⁻¹⁶ Ω m² along a, 15.3 along b and 33.4 along c, with a harmonic mean of 17.4.", "The remaining notes are on the crystal's structure and ground state.", "Another structure of this formula, one from Alexandria in space group Pnma, lies 13 meV per atom below the crystal."]}, "run_times": {"this_property": ["r²SCAN single point with band energies, 5 runs (8 atoms, 1,440 k-points, spin-polarised): from 22 s (bands at 231 k-points) to 1.8 min (bands at 320 k-points) on 16 vCPUs, summing to 6.2 min.", "BoltzTraP2, band interpolation and Boltzmann transport, 3 runs (8 atoms, 14 bands): from 4 s (92 irreducible k-points) to 6 s (231 irreducible k-points) on 4 vCPUs (AMD EPYC), summing to 15 s.", "Together these used 1.7 vCPU-hours."]}}